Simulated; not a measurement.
{"material": "amorphous SiO₂/largely crystalline HfO₂ with an oxide layer of 75% Na and 25% Mo", "family": "dipole layers between amorphous silica and largely crystalline hafnia", "design": {"dopant": "Na", "codopant": "Mo", "share": 25}, "added_cations_1e14_per_cm2": {"Mo": 1.81, "Na": 5.44}, "method": "Learned potentials made this structure. NEP89 quenched the two films, and PET-MAD relaxed them, and then, with every mass set to 25 u, melted the middle of the stack at 5000 K, held it at 3200 K for 4.5 ps, cooled it to 1400 K in 9 ps and then to 100 K, and relaxed it. r²SCAN at 500 eV (PAW, Γ point, dipole correction) then relaxed it for up to 12 steps, towards 0.12 eV/Å. Atoms tagged 0 stayed where the potentials put them, and those tagged 2 moved as one body. The undoped stacks' and crystalline oxides' values were calculated beforehand in the DFT code, with the same PAW files. A threshold shift is the vacuum step of a blank, which is the same stack with a layer of HfO₂, less this stack's.", "check_against_measurements": "This method missed its check: for six elements, differences between mean shifts were 0.32 V off, where 0.25 was allowed and predicting no change gives 0.44. That supports a large change's direction, and not its size. The other quantities are unchecked. No measured shift was compared for Mo. No measured shift was compared for Na.", "limits": "There is no silicon channel, gate metal or fixed charge, and the layer was put at the interface by hand. The potentials have no explicit long-range electrostatics. PET-MAD's energies favour large dipoles more than r²SCAN's do, so it probably exaggerates differences between layers. The slab's free faces can set its gap. The melt's height is fixed by an assumed volume for each oxide, which the added thickness mostly repeats.", "note": "This is one small glass. Its step scatters from glass to glass by 0.6 to 1.2 V, depending on the layer, so only the mean of many is a prediction. A state's shares are as the DFT code divides it among the atoms, and another division would give other shares.", "zero_of_the_shifts": "The blank only adds HfO₂ to HfO₂, which should shift nothing, yet its vacuum step lies 0.26 ± 0.05 V from that of the stack with no layer, for an unknown cause. So the zero of these shifts is unsure by about that much, and those from the blank were mostly more negative than the measured ones.", "threshold_shift_of_all_cells_V": {"mean": -1.388, "standard_error": 0.07, "cells": 127, "mean_from_the_stack_with_no_layer": -1.122}, "r2SCAN": {"vacuum_step_hafnia_less_silica_eV": -0.294, "slab_gap_eV": 2.564, "highest_filled_state_shares": {"O": 0.93, "Si": 0.04, "Hf": 0.0, "Na": 0.03, "Mo": 0.0}, "lowest_empty_state_shares": {"O": 0.37, "Si": 0.02, "Hf": 0.03, "Na": 0.0, "Mo": 0.58}, "threshold_shift_V": -1.709, "largest_force_left_eV_per_angstrom": 0.584, "dopants": {"Mo": {"effective_coordination_number": 3.99, "oxygen_bond_angstrom": 1.798, "share_of_its_oxygens_on_Si": 0.33, "share_of_its_oxygens_on_Hf": 0.44}, "Na": {"effective_coordination_number": 3.85, "oxygen_bond_angstrom": 2.394, "share_of_its_oxygens_on_Si": 0.63, "share_of_its_oxygens_on_Hf": 0.37}}, "Si_O_Si_bridges": 43, "oxygens_on_one_Si": 10, "O_O_bonds": 0}, "structure_from_the_learned_potentials": {"cell_angstrom": [10.5, 10.5, 30.0], "elements": "O O Si O Si Si Si O O O O Si O O O O O O O Si O Si O Si O Si Si O O Si O Si O O O O O Si O O Si O Si Si O O Si O O O O Si Si O O O Si O Si O O O O O O O O Si O Si Si O Hf O O Hf O Hf O O Hf O Hf O O O O O Hf Hf O O Hf O O O O Hf O O Hf O O O O O O O Hf Hf O O O O Hf O Hf O Hf Hf O O Hf Hf Hf O O Hf O O Hf O Hf O O O O Hf O Hf O O O O O O O O O O O Na Mo O Mo Na Na O Na Na Na", "tags": "01110001101101101001010101101101101111000100010111111011000110001001110122111111122221211221121121211211112212212122222112221121222221112211212111111111111111111", "positions_angstrom": [[1.367, 3.552, 9.494], [0.673, 5.682, 11.15], [6.782, 5.02, 10.031], [4.305, 5.403, 12.603], [2.68, 0.043, 7.699], [1.785, 3.06, 7.998], [7.221, 2.867, 6.382], [3.49, 0.17, 12.23], [8.892, 10.458, 11.222], [1.906, 1.447, 7.931], [6.815, 9.139, 12.24], [2.175, 10.196, 13.106], [5.672, 4.278, 9.086], [10.475, 9.563, 14.772], [5.533, 8.669, 14.752], [3.459, 10.0, 9.045], [3.937, 3.659, 14.432], [0.466, 3.497, 7.072], [2.461, 7.602, 9.024], [0.284, 6.464, 17.143], [6.526, 1.433, 5.981], [0.797, 8.187, 14.542], [8.234, 2.994, 7.735], [7.26, 10.141, 11.029], [9.153, 5.465, 7.005], [4.307, 6.214, 11.184], [8.293, 4.069, 12.497], [6.089, 9.77, 7.215], [6.066, 0.779, 11.094], [4.894, 1.074, 12.238], [8.081, 5.749, 9.323], [10.207, 9.428, 11.185], [2.252, 3.789, 12.14], [5.876, 3.805, 6.595], [10.073, 1.661, 15.349], [9.636, 7.934, 11.43], [5.859, 6.146, 10.736], [1.823, 4.592, 10.753], [10.291, 7.312, 8.318], [7.688, 7.738, 7.793], [4.943, 3.433, 7.906], [7.373, 3.868, 13.765], [8.811, 6.591, 8.126], [9.366, 3.856, 6.852], [3.839, 0.305, 6.551], [3.876, 7.812, 11.092], [5.399, 0.698, 6.948], [3.208, 5.345, 10.31], [9.491, 3.045, 12.284], [7.622, 9.965, 14.698], [2.274, 8.776, 13.982], [10.122, 6.533, 12.118], [6.338, 9.614, 13.756], [5.242, 8.067, 9.005], [7.4, 3.946, 11.044], [0.299, 7.084, 13.482], [3.756, 8.474, 9.576], [8.5, 3.417, 5.463], [6.584, 8.789, 8.383], [4.56, 2.645, 12.116], [0.745, 7.496, 15.999], [1.533, 9.385, 7.402], [3.312, 3.668, 7.696], [7.314, 9.8, 9.432], [5.631, 0.604, 13.595], [0.505, 9.265, 9.795], [5.182, 1.82, 8.138], [0.606, 0.481, 15.391], [8.841, 5.65, 12.434], [3.764, 3.865, 12.852], [1.046, 8.33, 8.581], [0.874, 10.01, 12.136], [8.523, 9.649, 23.003], [5.025, 0.584, 24.53], [3.156, 9.321, 18.791], [1.509, 0.247, 18.8], [1.541, 9.446, 20.835], [4.986, 5.063, 18.842], [8.566, 9.393, 20.869], [8.54, 1.638, 20.66], [10.27, 2.772, 20.386], [10.271, 5.517, 22.721], [1.519, 4.398, 23.007], [3.273, 0.261, 22.718], [3.272, 5.508, 22.712], [10.291, 4.36, 19.112], [10.273, 0.266, 22.71], [7.194, 7.74, 16.726], [1.707, 5.401, 19.406], [6.773, 6.984, 24.103], [1.521, 0.583, 24.531], [6.872, 9.302, 18.93], [5.031, 0.102, 19.104], [1.519, 3.025, 24.481], [1.551, 5.394, 17.247], [5.061, 4.102, 20.742], [5.018, 3.026, 24.485], [8.395, 5.314, 19.04], [3.271, 2.982, 22.525], [1.873, 3.171, 15.992], [6.758, 2.702, 20.382], [8.52, 5.836, 24.537], [10.284, 9.543, 18.945], [1.562, 4.073, 20.939], [6.836, 4.008, 18.695], [6.728, 1.307, 18.889], [10.272, 8.24, 22.524], [6.772, 8.238, 22.52], [6.958, 8.05, 20.405], [10.273, 6.987, 24.109], [5.022, 5.835, 24.526], [1.508, 6.868, 20.836], [10.273, 2.99, 22.523], [10.166, 1.566, 18.688], [3.273, 6.981, 24.1], [3.272, 8.234, 22.516], [10.274, 1.733, 24.105], [6.774, 0.265, 22.713], [6.773, 1.731, 24.108], [3.281, 2.602, 20.394], [5.02, 1.492, 20.709], [8.524, 0.583, 24.531], [1.522, 9.648, 23.002], [3.273, 1.731, 24.109], [10.389, 8.137, 20.369], [3.179, 3.984, 18.927], [8.522, 8.278, 24.476], [3.127, 8.15, 20.408], [5.022, 8.276, 24.474], [8.524, 3.025, 24.478], [5.022, 4.393, 23.006], [6.773, 5.513, 22.715], [8.523, 4.4, 23.008], [5.354, 10.137, 17.041], [3.392, 1.298, 18.768], [8.253, 10.388, 17.08], [1.525, 8.277, 24.475], [5.024, 9.647, 23.002], [5.017, 9.106, 20.754], [8.57, 0.24, 19.123], [1.524, 5.836, 24.532], [8.402, 4.174, 20.821], [6.767, 2.986, 22.527], [3.594, 6.488, 19.366], [1.414, 0.166, 16.777], [6.418, 6.443, 19.338], [0.508, 7.064, 18.643], [1.819, 0.822, 14.214], [1.489, 1.602, 20.433], [4.466, 5.045, 16.828], [8.731, 6.915, 20.229], [10.278, 3.149, 16.974], [6.918, 9.389, 16.429], [2.34, 5.694, 14.742], [2.905, 4.548, 15.867], [3.499, 9.22, 16.082], [0.665, 2.836, 13.685], [9.311, 5.79, 17.181], [9.06, 2.373, 10.225], [8.07, 1.802, 14.44], [6.051, 5.284, 14.777]]}, "structure_after_r2SCAN": {"cell_angstrom": [10.5, 10.5, 30.0], "elements": "O O Si O Si Si Si O O O O Si O O O O O O O Si O Si O Si O Si Si O O Si O Si O O O O O Si O O Si O Si Si O O Si O O O O Si Si O O O Si O Si O O O O O O O O Si O Si Si O Hf O O Hf O Hf O O Hf O Hf O O O O O Hf Hf O O Hf O O O O Hf O O Hf O O O O O O O Hf Hf O O O O Hf O Hf O Hf Hf O O Hf Hf Hf O O Hf O O Hf O Hf O O O O Hf O Hf O O O O O O O O O O O Na Mo O Mo Na Na O Na Na Na", "tags": "01110001101101101001010101101101101111000100010111111011000110001001110122111111122221211221121121211211112212212122222112221121222221112211212111111111111111111", "positions_angstrom": [[1.367, 3.552, 9.494], [0.72, 5.608, 11.191], [6.78, 5.031, 10.041], [4.331, 5.33, 12.572], [2.68, 0.043, 7.699], [1.785, 3.06, 7.998], [7.221, 2.867, 6.382], [3.548, 0.123, 12.051], [8.953, 10.405, 11.227], [1.906, 1.447, 7.931], [6.891, 9.023, 12.18], [2.302, 10.144, 13.012], [5.672, 4.278, 9.086], [10.698, 9.488, 14.802], [5.547, 8.232, 14.445], [3.459, 10.0, 9.045], [4.083, 3.391, 14.328], [0.466, 3.497, 7.072], [2.461, 7.602, 9.024], [0.742, 6.337, 17.072], [6.526, 1.433, 5.981], [1.033, 8.13, 14.515], [8.234, 2.994, 7.735], [7.333, 10.074, 11.038], [9.153, 5.465, 7.005], [4.315, 6.203, 11.192], [8.217, 4.128, 12.594], [6.089, 9.77, 7.215], [6.214, 0.764, 11.147], [4.966, 0.982, 12.218], [8.081, 5.749, 9.323], [10.265, 9.389, 11.209], [2.351, 3.683, 12.073], [5.876, 3.805, 6.595], [10.354, 1.616, 15.354], [9.733, 7.886, 11.46], [5.861, 6.169, 10.723], [1.88, 4.553, 10.75], [10.291, 7.312, 8.318], [7.688, 7.738, 7.793], [4.943, 3.433, 7.906], [7.25, 4.072, 13.834], [8.811, 6.591, 8.126], [9.366, 3.856, 6.852], [3.839, 0.305, 6.551], [3.871, 7.8, 11.09], [5.399, 0.698, 6.948], [3.228, 5.347, 10.286], [9.324, 2.979, 12.485], [7.623, 9.848, 14.634], [2.451, 8.715, 13.847], [10.209, 6.492, 12.165], [6.32, 9.379, 13.71], [5.242, 8.067, 9.005], [7.4, 3.994, 11.089], [0.438, 7.03, 13.5], [3.756, 8.474, 9.576], [8.5, 3.417, 5.463], [6.584, 8.789, 8.383], [4.669, 2.557, 12.026], [1.184, 7.404, 15.946], [1.533, 9.385, 7.402], [3.312, 3.668, 7.696], [7.314, 9.8, 9.432], [5.56, 0.36, 13.59], [0.505, 9.265, 9.795], [5.182, 1.82, 8.138], [0.879, 0.415, 15.372], [8.908, 5.644, 12.483], [3.876, 3.763, 12.786], [1.046, 8.33, 8.581], [0.94, 9.988, 12.124], [9.023, 9.482, 22.892], [5.525, 0.417, 24.42], [3.634, 9.18, 18.674], [1.99, 0.118, 18.696], [2.042, 9.296, 20.734], [5.45, 4.927, 18.679], [9.033, 9.247, 20.754], [9.023, 1.496, 20.578], [10.757, 2.636, 20.285], [10.77, 5.35, 22.611], [2.019, 4.231, 22.896], [3.773, 0.094, 22.608], [3.771, 5.341, 22.602], [10.771, 4.241, 19.046], [10.773, 0.099, 22.6], [7.609, 7.6, 16.446], [2.198, 5.266, 19.32], [7.273, 6.817, 23.993], [2.021, 0.416, 24.421], [7.392, 9.121, 18.734], [5.5, -0.03, 19.0], [2.018, 2.858, 24.37], [1.99, 5.264, 17.201], [5.552, 3.955, 20.615], [5.518, 2.859, 24.374], [8.852, 5.179, 18.951], [3.771, 2.815, 22.414], [2.43, 2.836, 16.367], [7.238, 2.563, 20.269], [9.02, 5.67, 24.427], [10.784, 9.42, 18.878], [2.066, 3.915, 20.831], [7.303, 3.861, 18.57], [7.226, 1.142, 18.786], [10.772, 8.073, 22.414], [7.272, 8.071, 22.41], [7.443, 7.907, 20.27], [10.773, 6.82, 23.999], [5.522, 5.668, 24.416], [2.005, 6.727, 20.74], [10.773, 2.823, 22.413], [10.63, 1.442, 18.598], [3.773, 6.814, 23.989], [3.772, 8.067, 22.405], [10.774, 1.566, 23.994], [7.274, 0.098, 22.603], [7.273, 1.564, 23.998], [3.773, 2.465, 20.289], [5.514, 1.337, 20.598], [9.023, 0.416, 24.42], [2.022, 9.481, 22.892], [3.772, 1.564, 23.998], [10.879, 7.99, 20.273], [3.674, 3.85, 18.832], [9.022, 8.111, 24.366], [3.622, 8.007, 20.295], [5.521, 8.109, 24.364], [9.024, 2.858, 24.368], [5.522, 4.226, 22.895], [7.273, 5.346, 22.604], [9.022, 4.233, 22.898], [5.818, 9.981, 16.926], [3.89, 1.161, 18.662], [8.862, 10.191, 16.982], [2.024, 8.11, 24.365], [5.524, 9.48, 22.892], [5.525, 8.96, 20.619], [9.075, 0.109, 19.06], [2.024, 5.669, 24.422], [8.873, 4.026, 20.709], [7.267, 2.819, 22.417], [4.093, 6.346, 19.266], [1.78, 0.047, 16.679], [6.907, 6.302, 19.2], [0.979, 6.945, 18.563], [2.005, 0.771, 14.13], [1.975, 1.458, 20.315], [4.796, 4.958, 16.677], [9.207, 6.779, 20.123], [10.725, 3.089, 16.955], [7.438, 9.3, 16.435], [2.278, 5.167, 14.693], [3.236, 4.259, 15.822], [3.884, 9.045, 15.961], [0.739, 2.796, 13.594], [9.767, 5.668, 17.102], [8.883, 2.292, 10.421], [8.278, 1.913, 14.453], [6.423, 5.993, 14.744]]}, "run_times": ["melt and quench of 2 cells with the learned potential PET-MAD, 64 runs (161 atoms): 1,928 to 7,036 s each on 4 vCPUs (AMD EPYC, Intel Xeon).", "r²SCAN relaxation, 127 runs (161 atoms): 103 to 718 s each on 16 vCPUs (AMD EPYC, Intel Xeon).", "HSE06 single point, 4 runs (161 atoms): 745 to 790 s each on 16 vCPUs (AMD EPYC, Intel Xeon)."]}